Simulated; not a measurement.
{"formula": "Ca2ScNbO6", "space_group": "P2_1/c", "property": "Seebeck coefficient against doping and temperature", "of": {"carriers": "holes"}, "method": {"name": "Boltzmann equation at a constant relaxation time, on r²SCAN's bands with spin–orbit coupling", "program": "The DFT code and BoltzTraP2 26.3.1", "known_error": "In our only tests with gaps over 1 eV in r²SCAN, on three oxides and TiCoSb, whose gaps reach 2.2 eV, it fell short of all 14 measured coefficients, typically by a third."}, "notes": ["BoltzTraP2 interpolated the bands from 239 k-points that symmetry leaves distinct, and misses further points near the edges by about 3 meV.", "Each mass is that of one parabolic band with as many holes and the same conductivity or Seebeck coefficient.", "The values without an axis are for grains of all orientations side by side. In so low a symmetry the axes are the conductivity's principal ones, which are found anew at each doping and temperature.", "While one sign of carrier conducts, the coefficient depends on how the relaxation time changes with energy, and not on its length. The second set of values has scattering in proportion to the density of states, which in doped crystals missed measurements by more, nearly always falling short, and sometimes had the wrong sign.", "Doping only moves the Fermi level in the static crystal's bands, which is crude at 10²¹ per cm³. Phonon drag and polarons are left out, and whether the crystal can be so doped or so heated isn't calculated.", "The remaining notes are on the crystal's structure and ground state.", "In a wide-gap oxide of Ti, V, Nb, Ta, Mo or W, the gap in r²SCAN is typically 0 to 15% below the measured edge of absorption, by our tests."], "caution": "Some of these results are doubtful; see the notes after them.", "values": {"net_doping_per_cm3": [1e+18, 1e+19, 1e+20, 1e+21], "seebeck_coefficient_microvolt_per_K": {"300 K": [788, 590, 395, 213], "600 K": [883, 685, 486, 291], "900 K": [930, 732, 534, 337]}, "seebeck_coefficient_with_scattering_by_density_of_states_microvolt_per_K": {"300 K": [626, 428, 234, 74], "600 K": [784, 585, 388, 204], "900 K": [867, 669, 472, 280]}, "seebeck_coefficient_by_axis_microvolt_per_K": {"best conducting": {"300 K": [757, 559, 364, 192], "600 K": [870, 671, 473, 279], "900 K": [918, 720, 522, 325]}, "second": {"300 K": [817, 618, 421, 228], "600 K": [885, 687, 489, 292], "900 K": [927, 729, 530, 333]}, "third": {"300 K": [820, 621, 424, 230], "600 K": [901, 703, 504, 308], "900 K": [951, 753, 555, 358]}}, "conductivity_over_relaxation_time_1e18_per_ohm_m_s": {"300 K": [0.005, 0.05, 0.49, 4.3], "600 K": [0.0031, 0.031, 0.31, 3.0], "900 K": [0.0026, 0.026, 0.26, 2.5]}, "conductivity_over_relaxation_time_by_axis_1e18_per_ohm_m_s": {"best conducting": {"300 K": [0.0073, 0.073, 0.7, 5.6], "600 K": [0.0038, 0.038, 0.38, 3.6], "900 K": [0.003, 0.03, 0.3, 2.9]}, "second": {"300 K": [0.0044, 0.044, 0.44, 4.1], "600 K": [0.0031, 0.031, 0.3, 2.9], "900 K": [0.0025, 0.025, 0.25, 2.5]}, "third": {"300 K": [0.0033, 0.033, 0.33, 3.1], "600 K": [0.0024, 0.024, 0.24, 2.4], "900 K": [0.0022, 0.022, 0.22, 2.2]}}, "fermi_level_below_the_valence_band_top_eV": {"300 K": [-0.16, -0.1, -0.04, 0.02], "600 K": [-0.41, -0.29, -0.17, -0.05], "900 K": [-0.67, -0.49, -0.31, -0.13]}, "conductivity_mass_in_electron_masses": {"300 K": [5.6, 5.6, 5.7, 6.6], "600 K": [9.1, 9.1, 9.2, 9.5], "900 K": [11, 11, 11, 11]}, "seebeck_mass_in_electron_masses": {"300 K": [9.8, 9.8, 10, 11], "600 K": [10, 10, 10, 10], "900 K": [9.8, 9.8, 9.8, 9.8]}, "highest_power_factor_over_relaxation_time_1e10_W_per_m_K2_s": {"300 K": 19, "600 K": 25, "900 K": 29}, "doping_at_that_power_factor_per_cm3": {"300 K": 1e+21, "600 K": 1e+21, "900 K": 1e+21}, "seebeck_coefficient_at_that_power_factor_microvolt_per_K": {"300 K": 213, "600 K": 291, "900 K": 337}, "gap_of_these_bands_eV": 3.82}, "structure": {"cell": {"a": 5.485, "b": 5.658, "c": 9.581, "beta": 124.96}, "sites": [["Ca", "4e", 0.2615, 0.0516, 0.7486], ["Sc", "2a", 0, 0, 0], ["Nb", "2d", 0.5, 0, 0.5], ["O", "4e", 0.1591, 0.0339, 0.2571], ["O", "4e", 0.2576, 0.6962, 0.0495], ["O", "4e", 0.3604, 0.2104, 0.0539]], "relaxed_in": "r²SCAN", "starting_structure": "a calculated one from the Materials Project"}, "ground_state": {"method": "r²SCAN", "program": "dft", "energy_above_hull_meV_per_atom": 0, "magnetic_order": "none"}, "notes_on_the_results": {"notes": ["The holes are so heavy that they may hop rather than move in bands, which the calculation assumes.", "The bands have a gap of 3.82 eV, against a gap of 3.84 eV without spin–orbit coupling.", "Within 0.3 eV of their top, the valence bands have maxima at Γ (one valley), at Γ (one valley, 0.04 eV lower), at a point near k = (0.15, 0, −0.51) (2 valleys, 0.07 eV lower), at a point near k = (0.07, 0, −0.09) (2 valleys, 0.09 eV lower) and further off at other points. Here k is in the reciprocal axes of the conventional cell. Valleys with a barrier of under 15 meV between them count as one.", "The highest power factor is sought among the dopings of 10¹⁷ to 10²¹ per cm³ that give the coefficient the carriers' own sign, and leave the Fermi level within 0.5 eV of the gap. At 300, 600 and 900 K it is still rising at one of those limits."]}, "run_times": {"this_property": ["r²SCAN+SOC single point with band energies, 3 runs (20 atoms, 36 k-points): from 17 s (bands at 5 k-points) to 3.0 min (bands at 222 k-points) on 16 vCPUs (Intel Xeon), summing to 4.0 min.", "BoltzTraP2, band interpolation and Boltzmann transport (20 atoms, 22 bands, 239 irreducible k-points): 5 s on 4 vCPUs (AMD EPYC).", "BoltzTraP2, band interpolation and search for valleys (20 atoms, 22 bands, 239 irreducible k-points): 2 s on 4 vCPUs (AMD EPYC).", "Together these used 64 vCPU-minutes."]}}